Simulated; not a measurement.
{"title": "Diffusion of Bi through ZrN, by N vacancies", "series": ["Bi in conducting nitrides, on a non-metal's site", "Guests in ZrN, on the N site"], "method": "Plane-wave PAW DFT in our DFT code, in a neutral periodic cell of the ideal crystal, of fixed size, at 0 K, with no zero-point energy or spin–orbit coupling. The learned potential PET-OMat-S 1.0 proposed starting structures, and gives none of the values. r²SCAN relaxed them with quicker settings: a 2×2×2 k-mesh, a smearing of 0.2 eV, coarser grids, larger cores for a host's late metals, and plane waves that fade out around 390 eV. r²SCAN's energies are single points at those structures, on a 6×6×6 mesh (interpolated from a coarser one) with that cutoff at 510 eV and a search for lower electronic and magnetic states, and are extrapolated from a smearing of 0.1 eV to none. PBEsol, RPBE and optB86b-vdW gave single points on the coarse mesh, with spin only where r²SCAN has moments and with those structures stretched to each one's own lattice, and take r²SCAN's correction for the mesh.", "search": "The potential found 3 forms and tried 21 paths between them. r²SCAN then made 5 relaxations, screened the saddles that could matter by single points, and made 4 climbing-image elastic bands, from bent starts. No saddle's vibrations were calculated. The search allows one vacancy, within 5.9 Å of the guest, and at most one host atom on a wrong site, so it leaves out clusters of vacancies. This is diffusion through the perfect lattice, while in a real film grain boundaries are often much faster.", "definitions": "The migration barrier is the highest saddle of the lowest path found on which the guest can travel without end, over the defect's lowest form. The pair has to travel as a whole, so the vacancy must also get round the guest, or leave it and come back. A binding energy is positive where the two attract. The activation energies are the highest saddle over the lone guest on its site, with and without the cost of making the vacancy, and hold at low temperature while few guests are paired. But where a vacancy costs less than the binding energy, most guests on these sites are paired in equilibrium, so the one with equilibrium vacancies counts from the pair, and equals the migration barrier. Clusters aren't allowed for. A guest that prefers another sort of site has to pay that difference too. A removed host atom goes to a reservoir at either of two limits. Each is where the host meets that pure element (hexagonal close-packed Zr; N₂ gas) or, if that comes first, where the other element's vacancies cost nothing. Each method has its own limits, which are named as in r²SCAN. These are outer bounds, which ignore antisites, the host's other compounds and any that the guest would form. A relaxation volume is by how much the defect would swell a free crystal, and directions are on the conventional cell's three axes.", "known_errors": "Against measurements, the main method's activation energies with equilibrium vacancies, taken at a pure element's chemical potential or midway between the two and not at these records' narrower limits, were 51% off on average (2.25 eV, and at worst 101% too high, for Mo in MoSi₂) for 10 cases in TiC, ZrC, NbC, NiAl, MoSi₂, TiSi₂, CoSi₂ and TiN, and 9 were too high. That misses our mark for the values. The other functionals erred alike. The cell's size and the search's limits explain a part. The rest, which wasn't tested, is probably that real samples are off stoichiometry, and diffuse by clusters of defects or along boundaries. So diffusion in a real film may be many decades faster. The barrier wasn't checked apart from the other terms. In tests, a final mesh 1.6 times as dense moved 9 barriers by 0.01 eV on average (0.4% of their size, and 0.03 eV at most), and 21 vacancies' formation energies by 0.03 eV on average (1.4% of their size, and 0.13 eV at most). Cells of twice the size moved 14 barriers by 0.09 eV on average (3.0% of their size, and 0.39 eV at most), and 12 vacancies' formation energies by 0.07 eV on average (2.3% of their size, and 0.29 eV at most). VASP in our DFT code's place moved 7 barriers by 0.01 eV on average (0.3% of their size, and 0.02 eV at most), and 4 vacancies' formation energies by 0.01 eV on average (0.3% of their size, and 0.02 eV at most). The search can miss a lower path or form. Of 53 routes that a test searched again, twice as hard and with other potentials, 4 ended with a saddle or a resting form over 0.1 eV lower, and 2 with one that much higher, by up to 23% of the barrier. Binding energies are less sure in proportion. The denser mesh moved 7 of them by 0.03 eV on average (9% of their size, and 0.06 eV at most), and the larger cells moved 10 by 0.04 eV (10%, and 0.14 eV at most).", "host": {"name": "ZrN", "structure": "rock salt", "space_group": "Fm-3m (225)", "r²SCAN lattice constants, Å": [4.586, 4.586, 4.586], "r²SCAN bulk modulus, GPa": 262, "supercell": "128 sites, at least 12.97 Å from their images", "formation energy, eV per atom": {"r²SCAN": -1.94, "PBEsol": -1.94, "RPBE": -1.54, "optB86b-vdW": -1.95}, "r²SCAN mean Bader charges, e": {"Zr": 1.98, "N": -1.98}, "r²SCAN chemical potentials, in eV from the pure elements'": {"Zr-rich (where N vacancies cost nothing)": {"Zr": -0.4, "N": -3.48}, "N-rich (where Zr vacancies cost nothing)": {"Zr": -2.62, "N": -1.26}}}, "values": {"migration barrier, eV": {"r²SCAN": 3.06, "PBEsol": 3.09, "RPBE": 2.72, "optB86b-vdW": 3.09}, "vacancy's formation energy, eV": {"against pure N": {"r²SCAN": 3.48, "PBEsol": 3.4, "RPBE": 2.63, "optB86b-vdW": 3.5}, "Zr-rich (where N vacancies cost nothing)": {"r²SCAN": 0.0, "PBEsol": 0.0, "RPBE": 0.0, "optB86b-vdW": 0.0}, "N-rich (where Zr vacancies cost nothing)": {"r²SCAN": 2.22, "PBEsol": 2.97, "RPBE": 1.97, "optB86b-vdW": 2.82}}, "activation energy with equilibrium vacancies, eV": {"Zr-rich (where N vacancies cost nothing)": {"r²SCAN": 3.06, "PBEsol": 3.09, "RPBE": 2.72, "optB86b-vdW": 3.09}, "N-rich (where Zr vacancies cost nothing)": {"r²SCAN": 5.01, "PBEsol": 5.89, "RPBE": 4.52, "optB86b-vdW": 5.69}}, "binding energy of the lowest pair, eV": {"r²SCAN": 0.26, "PBEsol": 0.18, "RPBE": 0.18, "optB86b-vdW": 0.22}, "activation energy at a fixed concentration of vacancies, eV": {"r²SCAN": 2.8, "PBEsol": 2.91, "RPBE": 2.55, "optB86b-vdW": 2.87}, "r²SCAN binding energy of a pair 5.62 Å apart, partly with the quicker settings, eV": 0.03, "the path's highest hop that moves the guest": {"in which": "the guest moves 3.01 Å", "its top over the lowest pair, eV": {"r²SCAN": 2.58, "PBEsol": 2.51, "RPBE": 2.38, "optB86b-vdW": 2.56}}, "directions": "That barrier is for travel in all three dimensions.", "agreement": "r²SCAN, PBEsol, RPBE and optB86b-vdW put the migration barrier from 2.72 to 3.09 eV, a spread of 12% of r²SCAN's value."}, "rates": {"about": "Each is log₁₀ of a rate in s⁻¹, as ν exp(−E/kT) with that functional's energy. ν is 18 THz, the frequency in a sine-shaped well of the limiting hop's r²SCAN height, length and mass. That leaves out the entropy and the number of equivalent hops, which can add two or more decades, and an error of 0.1 eV is 0.75 decades at 400 °C.", "one pair's passages over the highest saddle": {"100 °C": {"r²SCAN": -28.0, "PBEsol": -28.6, "RPBE": -23.6, "optB86b-vdW": -28.5}, "400 °C": {"r²SCAN": -9.6, "PBEsol": -9.9, "RPBE": -7.2, "optB86b-vdW": -9.9}, "800 °C": {"r²SCAN": -1.1, "PBEsol": -1.3, "RPBE": 0.4, "optB86b-vdW": -1.3}}}, "the lowest form, in r²SCAN": {"form": "The guest is on a site of N, 0.12 Å from its centre. Empty site: N (4.5 Å from the guest).", "guest's nearest atoms' distances, Å": {"Zr": [2.61, 2.61, 2.61, 2.61, 2.62, 2.66], "N": [3.22, 3.22, 3.23, 3.23, 3.3, 3.3, 3.3, 3.3, 3.36, 3.36, 3.37, 3.37]}, "guest's Bader charge, e": -1.26, "guest's Bader volume, Å³": 23.7, "guest's moment, μB": 0.0, "relaxation volume, Å³": 25.7, "atoms around the guest (x y z from it, Å)": "Zr -0.13 0.00 2.60; Zr -0.13 2.60 0.00; Zr -0.13 0.00 -2.60; Zr -0.13 -2.60 0.00; Zr 2.62 0.00 0.00; Zr -2.66 0.01 0.01; N 2.21 0.00 -2.34; N 2.21 -2.34 0.00; N 2.21 2.35 0.00; N 2.21 0.00 2.35; N -0.11 -2.33 -2.33; N -0.12 2.33 2.33; N -0.12 2.33 -2.33; N -0.12 -2.33 2.33; N -2.43 0.01 -2.32; N -2.43 -2.32 0.01; N -2.43 2.33 0.00; N -2.43 0.00 2.33"}, "the highest saddle, in r²SCAN": {"on a hop in which": "an atom of N moves 1.85 Å", "that atom's nearest atoms' distances, Å": {"Zr": [1.99, 2.03, 2.06, 2.54], "N": [2.58]}, "guest's nearest atoms' distances, Å": {"Zr": [2.57, 2.59, 2.6, 2.67, 2.69, 2.73], "N": [3.04, 3.16, 3.3, 3.3, 3.31, 3.32]}, "guest's Bader charge, e": -1.35, "guest's Bader volume, Å³": 25.2, "guest's moment, μB": 0.0, "relaxation volume, Å³": 35.1, "atoms around the guest (x y z from it, Å)": "Zr -0.44 2.49 -0.41; Zr -0.17 -0.46 2.54; Zr 2.55 -0.48 -0.16; Zr -0.18 -0.28 -2.65; Zr -2.66 -0.30 -0.18; Zr -0.14 -2.72 -0.13; N 1.28 2.68 0.64; N 2.22 -0.33 2.23; N 2.19 -0.28 -2.46; N -0.18 2.10 -2.54; N -2.46 -0.27 2.19; N -2.59 2.07 -0.17; N 2.18 -2.64 -0.12; N -0.13 -2.64 2.19; N -2.47 -0.26 -2.46"}, "path": {"about": "Energies here are r²SCAN's with the quicker settings, over form A, which is the lowest with the final ones. These hops can be repeated without end, and each round advances the guest by 1.62 Å along [1 -1 0] on average.", "forms": {"A": {"energy, eV": 0.0, "form": "The guest is on a site of N, 0.12 Å from its centre. Empty site: N (4.5 Å from the guest)."}, "B": {"energy, eV": 0.11, "form": "The guest is on a site of N, 0.12 Å from its centre. Empty site: N (3.1 Å from the guest)."}, "C": {"energy, eV": 2.9, "form": "The guest is on a site of N, 0.36 Å from its centre. Empty or shared sites: N (2.9 Å from the guest), N (2.9 Å from the guest). An atom of N (3.2 Å from the guest) lies off the sites, 1.98 Å from an atom of Zr."}}, "hops": [{"from": "B", "to": "C", "in which": "an atom of N moves 1.85 Å", "top, eV": 3.17}, {"from": "C", "to": "B", "in which": "an atom of N moves 1.85 Å", "top, eV": 3.17}, {"from": "B", "to": "B", "in which": "the guest moves 3.01 Å", "top, eV": 2.67}]}, "run_times": ["r²SCAN relaxation of the perfect supercell, in our DFT code (128 atoms): 57 s on 16 vCPUs (AMD EPYC).", "r²SCAN single points at the full cutoff, on the fine mesh with a search for lower electronic states, and on the coarse mesh, in our DFT code, 2 runs (127 to 128 atoms): 750 to 1,172 s each on 16 vCPUs (AMD EPYC, Intel Xeon).", "single points in PBEsol, RPBE, optB86b-vdW, in our DFT code, 2 runs (127 to 128 atoms): 121 to 138 s each on 8 vCPUs (AMD EPYC).", "relaxations of a reference crystal or molecule in each functional, in our DFT code, 8 runs (2 to 6 atoms): 6 to 62 s each on 8 vCPUs (AMD EPYC).", "a search for forms and paths with the learned potential PET-OMat-S 1.0, which only proposes structures (127 atoms): 344 s on 8 vCPUs (AMD EPYC).", "a stretch of the search for the lowest path, which is many r²SCAN relaxations and elastic bands, in our DFT code (127 atoms): 113 s on one H100.", "r²SCAN single points at the full cutoff, on the fine mesh with a search for lower electronic states, and on the coarse mesh, in our DFT code, 4 runs (127 to 128 atoms): 35 to 50 s each on one H100.", "single points in PBEsol, RPBE, optB86b-vdW, in our DFT code, 2 runs (127 to 128 atoms): 15 to 32 s each on one H100.", "a search for single sites' forms with the learned potential PET-OMat-S 1.0, which only proposes structures, 2 runs (127 to 128 atoms): 77 to 353 s each on 4 vCPUs (AMD EPYC).", "r²SCAN relaxations of one site, in our DFT code, 2 runs (127 to 128 atoms): 57 to 107 s each on 8 vCPUs (AMD EPYC, AMD EPYC 9755)."]}